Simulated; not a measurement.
{"formula": "Ni8AlP2", "space_group": "Immm", "property": "optical response and colour of a metal", "method": {"name": "r²SCAN", "program": "dft", "known_error": "In our tests on 21 metals, its reflectance near 633 nm missed the measured one by 4 percentage points in the median, but by 19 to 28 in copper, TiN and AuAl₂, and in an earlier test by 38 in VN."}, "notes": ["The spectrum is that of independent particles, without local fields or spin–orbit coupling. The free electrons' damping isn't calculated, but taken as 0.1 eV. The transitions between bands are smeared by 0.1 eV, and their lifetimes, which would smooth peaks and dips, are left out.", "A reflectance is a flat surface's at normal incidence, and the colour is that of its mirror reflection in daylight. They and ε are means over polarisations. The film is free-standing and has that mean ε, and the sunlight is AM1.5G. The sphere is far smaller than the wavelength, and a value for a range is a mean over photon energy.", "The lowest plasmon is taken as the first energy at which ε₁ rises through zero with an ε₂ under 2, or under 5 if that zero is sharp. The strongest peak of energy loss can lie far higher. Over 8 eV ε₁ often grazes zero, so the plasmon can be many eV wide, and another zero could have counted. Its energy hasn't been tested against measurement."], "structure": {"cell": {"a": 3.534, "b": 6.26, "c": 10.803}, "sites": [["Ni", "4g", 0, 0.3008, 0], ["Ni", "4i", 0, 0, 0.1486], ["Ni", "8l", 0, 0.22, 0.3331], ["Al", "2b", 0, 0.5, 0.5], ["P", "4j", 0.5, 0, 0.3214]], "relaxed_in": "r²SCAN", "starting_structure": "a calculated one from the Alexandria database"}, "values": {"unscreened_plasma_energy_of_free_electrons_eV": 3.55, "least_unscreened_plasma_energy_over_polarisations_eV": 2.85, "polarisation_of_plasmon_and_onset": "along b", "lowest_plasmon_eV": 20.26, "interband_onset_eV": null, "reflectance_percent": {"450 nm": 47, "550 nm": 56, "633 nm": 61, "650 nm": 62}, "permittivity_at_633_nm": {"ε1": -7.1, "ε2": 18}, "interband_ε2": {"0.5 eV": 59, "0.75 eV": 64, "1 eV": 45, "1.25 eV": 39, "1.5 eV": 30, "2 eV": 17, "3 eV": 9.6, "5 eV": 6.9}, "plasmonic_quality_−ε1/ε2_at_633_nm": 0.4, "colour_CIELAB": {"L*": 80, "a*": 1, "b*": 9, "C*": 9}, "sunlight_absorbed_by_an_opaque_piece_percent": 39, "daylight_through_a_10_nm_film_percent": 29, "width_of_hyperbolic_range_eV": 0.0, "absorption_of_a_small_sphere_in_water_um2_per_um3": {"400 to 700 nm": 21, "700 to 1350 nm": 4.3}, "mean_interband_ε2_from_800_to_2500_nm": 48}, "ground_state": {"method": "r²SCAN", "program": "dft", "energy_above_hull_meV_per_atom": 84, "magnetic_order": "none"}, "notes_on_the_results": {"notes": ["The free electrons' plasma energy is 3.55 eV (2.8 along a, 4.3 along b and 3.3 along c). The plasmon is given for light polarised along b, where the crystal conducts best. That polarisation's ε₁ first rises through zero at 2.97 eV, but with an ε₂ of 9.7 that is too damped to count as a plasmon. The lowest zero that is sharp, or has little loss, is the plasmon at 20.26 eV.", "For light polarised along b, the ε₂ of the transitions between bands is already over 1 at 0.3 eV, the lowest energy that is looked at, so no onset is given. A clear window, in which it stays under 1 just above the plasmon, is looked for only where the plasmon lies under 5 eV.", "At 633 nm, depending on the polarisation, it reflects 59% along a, 61% along b and 63% along c, a contrast of 4 points.", "The absorption of a small sphere of it in water has no strong, clear peak between 0.5 and 5 eV, but rises to 56 μm² per μm³ by 5 eV. The sphere's plasmon needs ε₁ near −3.5 and a small ε₂.", "From 3.29 eV to 3.97 eV, ε₁ is negative for one polarisation and positive for another, and that is the widest of several such stretches. But to count as hyperbolic it has to be larger in size than ε₂ in both, and no such range is 0.05 eV wide. Within that stretch it comes nearest at 3.81 eV, where ε is −1.4 + 7.6i along a, −0.07 + 8.1i along b and 1.3 + 7.5i along c."]}, "run_times": {"this_property": ["r²SCAN single point with independent-particle optics (11 atoms, 480 k-points, 240-point k-mesh for the optics, 160 bands, k·p interpolation between the k-points): 71 s on 4 vCPUs (AMD EPYC)."]}}